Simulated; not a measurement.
{"material": "amorphous SiO₂/largely crystalline HfO₂ with an oxide layer of 50% Ga and 50% Sc", "family": "dipole layers between amorphous silica and largely crystalline hafnia", "design": {"dopant": "Ga", "codopant": "Sc", "share": 50}, "added_cations_1e14_per_cm2": {"Ga": 3.63, "Sc": 3.63}, "method": "Learned potentials made this structure. NEP89 quenched the two films, and PET-MAD relaxed them, and then, with every mass set to 25 u, melted the middle of the stack at 5000 K, held it at 3200 K for 4.5 ps, cooled it to 1400 K in 9 ps and then to 100 K, and relaxed it. r²SCAN in our DFT code at 500 eV (PAW, Γ point, dipole correction) then relaxed it for up to 12 steps, towards 0.12 eV/Å. Atoms tagged 0 stayed where the potentials put them, and those tagged 2 moved as one body. The undoped stacks' and crystalline oxides' values were calculated beforehand in our DFT code, with the same PAW files. A threshold shift is the vacuum step of a blank, which is the same stack with a layer of HfO₂, less this stack's.", "check_against_measurements": {"summary": "This method missed its check against measured shifts twice. At first, against the stack with no layer, only three of La, Al, Y, Mg and Sc had the right sign, where four were asked. The blank was brought in after that, and Ti, Ta, Sr and three lanthanides were tried, the last with Y standing in for them in the melt. Differences between layers were then 0.32 V off (root mean square), where 0.25 was allowed and predicting no change gives 0.44. Against the blank, ten of the 11 shifts were too negative, and two of the three measured as positive weren't reproduced. The most negative shift was about twice the largest reported for it, and for the four new elements with negative measured shifts, differences were no better than predicting none. So the check supports a large change's direction, and not its size. Most measured doses are unknown, and two values are inferred from abstracts. The other elements, and the gap, thickness and energy, are unchecked.", "properties": {"threshold shift": {"bar": "missed, with differences between layers 0.32 V off, where 0.25 was allowed and predicting no change gives 0.44, and two of three measured positive shifts not reproduced", "least_change_taken_as_resolved": "0.75 V"}}}, "limits": "There is no silicon channel, gate metal or fixed charge, and the layer was put at the interface by hand. The potentials have no explicit long-range electrostatics. PET-MAD's energies favour large dipoles more than r²SCAN's do, so it probably exaggerates differences between layers. The slab's free faces can set its gap. The melt's height is fixed by an assumed volume for each oxide, which the added thickness mostly repeats.", "zero_of_the_shifts": "The blank only adds HfO₂ to HfO₂, which should shift nothing, yet its vacuum step lies 0.26 ± 0.05 V from that of the stack with no layer, for an unknown cause. So the zero of these shifts is unsure by about that much, and those from the blank were mostly more negative than the measured ones. This layer's mean shift is negative from the blank and positive from the stack with no layer, so the calculation doesn't show which way it moves a threshold.", "cells": 126, "threshold_shift_V": {"mean": -0.052, "standard_error": 0.061}, "added_thickness_angstrom": {"mean": 2.084, "standard_error": 0.024}, "slab_gap_r2SCAN_plus_HSE06_opening_eV": {"mean": 5.093, "standard_error": 0.039}, "energy_per_cation_from_crystalline_oxide_eV": {"mean": 0.263, "standard_error": 0.029}, "single_cells_shifts_V": [1.01, -0.92, 0.35, -0.9, -0.55, 0.45, 0.53, -0.59, -1.06, -0.74, 0.91, -0.67, -0.22, -0.24, 0.0, 0.15, -0.55, 0.43, -0.4, -0.11, -1.42, -0.0, 0.42, 0.22, 0.51, 0.14, -0.61, -0.44, 0.42, 0.24, 0.49, -0.4, -0.08, -0.17, 0.77, 0.44, -0.41, -1.57, -0.81, 0.38, 0.07, 0.99, 0.33, -0.2, -0.18, 2.19, 0.13, -0.24, -0.65, 0.11, -0.36, -0.45, 0.4, 0.34, 0.9, 0.58, -1.47, 0.44, 0.45, -2.63, 0.32, -0.74, -1.41, 1.03, -1.05, -0.63, -0.03, 0.12, 1.05, 0.66, 1.13, 1.03, -0.86, -0.36, -0.02, 0.49, -0.57, 0.08, -0.27, -0.47, -0.46, -0.97, 0.56, -1.08, 0.12, 1.17, 0.49, 0.31, 0.67, -0.53, -1.13, -0.6, 0.45, 0.14, -0.98, 0.24, 0.06, -0.54, -0.01, -0.74, -0.1, -0.02, 0.9, -0.85, 0.82, 0.46, -0.02, -0.12, -0.44, -0.44, -0.18, 0.45, 0.02, -0.23, -0.59, -0.49, -0.85, 0.5, -0.17, -0.03, 0.49, 0.63, -0.1, -0.08, 1.05, 0.41], "report": "Means over 126 cells, each ± its standard error. Learned potentials melted, quenched and relaxed them, and r²SCAN relaxed their middles further.\nLeft out: 1 because the gap was under 0.2 eV; 1 because an atom of the melt reached an outer face.\nThreshold shift from the blank: −0.05 ± 0.06 V. Single cells scatter by 0.69 V, with quartiles of −0.52, −0.02 and +0.44 V.\nThat is a dipole of −0.02 ± 0.02 D for each added cation, counted positive where the hafnia's side is positive.\nFrom the stack with no layer, the shift would be +0.21 ± 0.07 V. The check against measurements didn't settle which zero is better. The two zeros give opposite signs here.\nFormal ionic charges on the same atoms, with no electronic screening, would give −0.66 ± 0.27 V from the blank.\nIn 4 of the cells, HSE06 at fixed atoms moves the shift by −0.03 ± 0.02 V. That isn't included.\nNo measured shift was compared for Ga.\nMeasured with Sc alone, in other stacks: −0.05 V for a whole film of its oxide, with fixed charge taken out (Adachi et al., ECS Transactions 11(4), 157, 2007).\nGa: effective coordination number 4.0, with Ga–O bonds of 1.87 Å. Of its oxygens, 40% also bind Si and 56% Hf. Its depths have a standard deviation of 1.9 Å.\nSc: effective coordination number 4.7, with Sc–O bonds of 2.07 Å. Of its oxygens, 39% also bind Si and 61% Hf. Its depths have a standard deviation of 1.9 Å.\nAgainst the stack with no layer, Si–O–Si bridges change by −2.4 ± 0.2 a cell, and oxygens on just one Si by +4.9 ± 0.4. Against the blank, whose HfO₂ itself opens about two bridges, they change by −0.3 ± 0.2 and +0.8 ± 0.4.\nThickness added to the stack with no layer: +2.08 ± 0.02 Å. The melt was held 2.10 Å taller, by an assumed 29.0 Å³ for each added cation with its oxygen, so this thickness mostly repeats an input.\nGap of the whole slab: 5.09 ± 0.04 eV, against 5.10 in the blank. It is r²SCAN's mean of 3.99 eV, plus the 1.10 eV that HSE06 adds in 4 of the cells.\nIn r²SCAN the highest filled state lies 95% on O, with 28% in the two unmelted outer layers. In r²SCAN the lowest empty state lies 45% on O, 32% on Hf, 11% on Sc, 9% on Ga, with 38% in the two unmelted outer layers. A state's shares are as our DFT code divides it among the atoms, and another division would give other shares.\nEnergy to take in a cation from Ga₂O₃ (space group 12, relaxed in r²SCAN in VASP) and Sc₂O₃ (space group 206, relaxed in r²SCAN in VASP): +0.26 ± 0.03 eV. It includes what the fast quench leaves in the glass.\nr²SCAN's root mean square force on the melted atoms was 0.16 eV/Å before it relaxed them. The largest force left in a cell has a median of 0.10 eV/Å, and is at most 1.17.", "run_times": ["melt and quench of 2 cells with the learned potential PET-MAD, 64 runs (164 atoms): 2,582 to 6,351 s each on 4 vCPUs (AMD EPYC, Intel Xeon).", "r²SCAN relaxation in our DFT code, 127 runs (164 atoms): 113 to 1,102 s each on 16 vCPUs (AMD EPYC, Intel Xeon).", "HSE06 single point in our DFT code, 4 runs (164 atoms): 692 to 893 s each on 16 vCPUs (AMD EPYC, Intel Xeon)."]}